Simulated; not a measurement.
{"formula": "In2Ge2O7", "space_group": "Fd-3m", "property": "point defect", "of": {"defect": "F on O's site", "site": ["O", "48f", 0.4214, 0.125, 0.125]}, "method": {"name": "HSE06 supercell at one k-point, with the atoms held where r²SCAN left them after a search in PBEsol, and corrected for its size", "program": "VASP 6.6.1, with our DFT code for the band gap and the permittivities, and pydefect 0.10.1 for the correction", "known_error": "Twenty donors' levels were 0.13 eV from measured ones on average, but the eight deeper than 0.1 eV were 0.3 off and the worst 1.2."}, "notes": ["Only the nearest neighbours are listed, so longer bonds may be left out.", "The remaining notes are on the crystal's structure and ground state.", "The gap of an oxide of Zn, Cd, In or tetravalent Sn in r²SCAN is often half the real one."], "caution": "Some of these results are doubtful; see the notes after them.", "values": {"host_band_gap_eV": 3.09, "stable_charges": [1, 0], "further_charges_may_be_stable": true, "transition_levels": [{"charges": "+1/0", "above_valence_band_eV": 3.09, "below_conduction_band_eV": 0.0, "kind": "shallow donor"}]}, "structure": {"origin_choice": 2, "cell": {"a": 9.738}, "sites": [["In", "16c", 0, 0, 0], ["Ge", "16d", 0.5, 0.5, 0.5], ["O", "8a", 0.125, 0.125, 0.125], ["O", "48f", 0.4214, 0.125, 0.125]], "relaxed_in": "r²SCAN", "starting_structure": "a calculated one from the Materials Project"}, "ground_state": {"method": "r²SCAN", "program": "our DFT code", "energy_above_hull_meV_per_atom": 0, "magnetic_order": "none"}, "notes_on_the_results": {"notes": ["Charges from +1 to −1 were calculated, in a supercell of 88 atoms whose images lie 9.7 Å apart. There, at one mean-value k-point, away from Γ, VASP relaxed ten defect structures with PBEsol, and then, with r²SCAN, the best at each charge that the defect held. A relaxation stops, often at its first step in the second functional, once it is predicted to gain under 4 meV more in the first or 8 meV in the second, and that gain is counted. One that runs out of steps may have up to 50 meV left. The size correction (after Kumagai and Oba) uses a static permittivity of 19.8. Of two sites it is on the one that is lowest at a charge of +1, by 1.21 eV in PBEsol. Its other charges were started only there, and on another site its levels may differ.", "VASP then ran HSE06 on two of the defect's structures and on the perfect cell, with the atoms held. Those are the states that were stable in r²SCAN or might become so, and the hybrid hasn't tested any other charge. The valence-band top is the perfect cell's highest level, moved by r²SCAN's step from its k-point to the true top, and the gap of 3.1 eV is HSE06's by our DFT code.", "As the Fermi level rises through the gap, the defect's charge goes from +1 to 0. (+1/0) is shallow: no deeper state of its electron was found, and a hydrogen-like model with a calculated band mass of 0.23 free-electron masses binds it by under 0.01 eV. No negative state was found to be stable in the gap.", "Counting from the valence-band top, the study from r²SCAN's energies, in the same gap, has (+1/0) shallow, under 0.01 eV from the conduction-band bottom by a hydrogen-like model.", "At a charge of +1, it has 2 Ge at 1.96 Å, where O had 2 Ge at 1.88 Å and 2 In at 2.40 Å (of which 2 In are now 2.62 Å away).", "In HSE06 some of the charge is in a band at a charge of 0, so that state is left out.", "At a charge of −1 the extra electrons spread widely from each of the search's usual starting structures that settled in PBEsol, whose conduction band lies too low. So three distorted starting structures were relaxed again at a k-point where that band lies 1.34 eV higher. None gave a settled structure with those electrons localised in the gap. A DX centre isn't ruled out.", "These further numbers aren't settled. A state at a charge of 0 isn't counted, since some of the charge is in a band. If it is counted, then by HSE06's own states, at +1 and 0, (+1/0) lies 0.68 eV inside the conduction band. The energy of so spread an electron depends on the cell. At its one k-point, the perfect crystal's lowest empty level lies 0.97 eV above the conduction-band bottom, and the electron gains up to 0.14 eV by exchange with itself.", "A shallow level's depth isn't the hybrid's own, since the model takes its mass and permittivity from the study in r²SCAN. HSE06 often makes so wide a gap too narrow, by a few tenths of an eV or, in the widest, by over 2 eV, so levels may lie further from one edge or both than is given, and one just inside the true gap may be missed."]}, "run_times": {"this_property": ["Our DFT code, r²SCAN single point (22 atoms, 4×4×4 k-mesh): 5 s on 4 vCPUs (AMD EPYC 9R45).", "Our DFT code, HSE06 single point with band energies (22 atoms, 4×4×4 k-mesh, bands at 1 k-point): 37 s on 16 vCPUs (AMD EPYC).", "Our DFT code, r²SCAN single point with band energies (22 atoms, 5×5×5 k-mesh, bands at 4 k-points): 7 s on 4 vCPUs (AMD EPYC 9R45).", "Our DFT code, r²SCAN DFPT Γ-point phonons, permittivity and Born charges with their ground state (22 atoms, 4×4×4 k-mesh, further k-points of its own for the field's response): 2.2 min on 4 vCPUs (Intel Xeon).", "pydefect, finite-size charge corrections, 11 runs: 2 to 3 s each on 4 vCPUs (AMD EPYC), summing to 27 s.", "Its runs, timed or not, include those on the perfect crystal, and the semilocal search for the defect's structures."]}}